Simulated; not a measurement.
{"material": "amorphous Al₅₀Hf₂₅La₂₀Si₅ oxide", "family": "amorphous high-κ oxides", "design": {"base": "Al", "second": "Hf", "second_percent": 25, "third": "La", "third_percent": 20, "fourth": "Si", "fourth_percent": 5, "nitrogen": 0}, "nominal_atomic_percent": {"Al": 18.87, "Hf": 9.43, "La": 7.55, "O": 62.26, "Si": 1.89}, "method": "One cell of this glass, which learned potentials quenched from the melt and DFT then relaxed. One cell's values scatter about the glass's. Springs kept the hot anions from pairing. So fast a quench leaves more disorder than a real glass has, and the composition may really crystallise or unmix. VASP then calculated the cells in r²SCAN+rVV10 at one k-point, without spin. A cell counts as relaxed if no force is over 0.15 eV/Å. A learned potential proposes how the ions follow a strain or a field, and directions in which it slides are pinned. That can leave one cell's modulus a fifth too high. The moduli are Voigt's averages, an upper bound. Neighbours are counted within 1.32 times the cation's usual distance to its three nearest anions, and their means are over the cations. The mean bond length averages each kind of bond's median. The formation energy is from the elements' crystals and molecules, whose runs had their own cutoff and k-meshes, with no correction. The electrons' responses are plain r²SCAN's. The spectrum is of independent electrons on a finer mesh, with the empty bands raised by HSE06's shift. Tauc's line is fitted where α is 30,000 to 200,000 per cm, and no gap is given where it ends well below the cells' lowest transitions. The index is at 633 nm, from ε∞ in a finite field, with that spectrum's dispersion.", "check_against_measurements": {"summary": "Against measurements on dense films and bulk glasses of oxides and oxynitrides, this method's mean error, and its root-mean-square error in a change, were: density 1% low and 5% (45 cases); Young's modulus 18% low and 21% (29 cases); index 1% high and 3% (34 cases); dielectric constant κ 3% low and 37% (76 cases); Tauc gap 13% low and 23% (31 cases, and 1 with no value). Over amorphous materials of all sorts, they were 1% high and 2% for 50 bond lengths, and 1% high and 13% for 53 coordination numbers. No formation energy or thermal conductivity was compared.", "properties": {"density": {"bar": "met", "least_change_taken_as_resolved": "12%"}, "Young's modulus": {"bar": "missed, with an error in a change of 21% (23% among films), against a bar of 11% and 64% for predicting no change", "least_change_taken_as_resolved": "26%"}, "refractive index": {"bar": "missed, with an error in a change of 4.1% among films, against a bar of 3.5% and 19% for predicting no change", "least_change_taken_as_resolved": "7%"}, "dielectric constant κ": {"bar": "missed, with an error in a change of 37% (45% among films), against a bar of 15% and 90% for predicting no change", "least_change_taken_as_resolved": "57%"}, "Tauc gap": {"bar": "missed, with an error in a change of 23%, against a bar of 9% and 39% for predicting no change", "least_change_taken_as_resolved": "26%"}, "mean bond length": {"bar": "missed, with an error in a change of 2.7% among films, against a bar of 2% and 22% for predicting no change", "least_change_taken_as_resolved": "4%"}, "mean coordination number": {"bar": "missed, with an error in a change of 13% (15% among films), against a bar of 10% and 69% for predicting no change", "least_change_taken_as_resolved": "17%"}}}, "atoms_in_the_cell": {"Al": 19, "Hf": 10, "La": 7, "O": 63, "Si": 2}, "density_g_per_cm3": 5.56, "youngs_modulus_gpa": 120.383, "mean_coordination": 5.368, "mean_bond_length_angstrom": 2.056, "formation_energy_ev_per_atom": -3.474, "static_dielectric_constant": 12.935, "refractive_index": 1.847, "tauc_gap_ev": 6.103, "bulk_modulus_gpa": 98.72, "shear_modulus_gpa": 46.417, "electronic_dielectric_constant": 3.34, "hse06_gap_between_levels_at_gamma_ev": 5.709, "failures": [], "structure_from_the_learned_potential": {"cubic_cell_side_angstrom": 10.91, "positions_angstrom": {"Al": [[3.337, 8.72, 8.146], [8.253, 0.767, 1.924], [10.123, 9.475, 5.832], [10.843, 1.8, 2.995], [6.183, 9.64, 7.922], [5.769, 9.653, 3.221], [8.698, 2.208, 9.955], [1.293, 0.628, 5.662], [3.102, 0.735, 9.872], [0.448, 7.856, 8.033], [10.258, 7.592, 10.41], [7.46, 6.966, 8.811], [8.353, 3.86, 2.974], [3.329, 5.18, 3.274], [4.128, 4.901, 6.15], [8.648, 6.089, 1.547], [9.894, 1.473, 7.444], [7.249, 8.392, 5.718], [5.778, 2.052, 8.597]], "Hf": [[10.016, 4.761, 8.167], [9.599, 6.71, 5.004], [5.669, 3.074, 3.666], [2.511, 3.413, 8.866], [6.348, 6.377, 3.64], [10.529, 3.649, 0.848], [7.324, 4.383, 6.455], [4.762, 0.1, 5.948], [0.784, 7.383, 2.091], [7.181, 8.896, 0.419]], "La": [[2.654, 8.185, 4.853], [3.533, 8.766, 0.461], [10.9, 10.892, 10.784], [3.084, 1.262, 2.584], [7.966, 0.914, 4.893], [5.756, 3.893, 0.38], [1.252, 3.821, 5.541]], "O": [[4.229, 2.104, 9.52], [5.59, 4.753, 5.116], [6.98, 2.344, 9.863], [0.838, 2.002, 1.496], [10.155, 5.14, 6.073], [8.353, 10.428, 0.626], [4.72, 6.044, 7.326], [6.732, 10.09, 6.054], [2.011, 8.027, 7.279], [9.634, 0.591, 3.094], [2.923, 0.557, 6.18], [8.83, 8.714, 4.882], [4.409, 6.596, 3.305], [8.133, 5.565, 7.982], [9.471, 0.047, 6.489], [5.699, 0.49, 7.863], [0.81, 9.909, 5.271], [1.677, 1.668, 9.456], [2.83, 5.627, 5.08], [6.18, 9.28, 9.687], [5.492, 9.186, 1.547], [6.427, 4.637, 2.577], [1.498, 4.218, 10.84], [8.444, 7.582, 10.19], [10.14, 3.427, 2.961], [1.212, 1.64, 4.181], [0.371, 7.22, 4.046], [3.856, 4.834, 9.581], [2.056, 6.824, 0.438], [7.198, 8.177, 7.549], [4.586, 9.153, 7.014], [7.79, 3.497, 4.706], [4.303, 10.248, 4.041], [1.665, 5.339, 2.41], [10.67, 8.663, 0.955], [9.758, 3.663, 9.847], [8.78, 5.76, 3.322], [2.868, 0.155, 0.622], [2.264, 8.595, 2.554], [3.848, 7.493, 9.305], [0.979, 4.213, 7.899], [3.802, 4.879, 1.363], [9.59, 0.985, 9.082], [8.917, 2.997, 7.279], [7.51, 2.268, 2.634], [9.314, 1.874, 0.681], [7.296, 7.191, 1.741], [6.183, 8.298, 4.262], [6.083, 6.178, 9.645], [7.119, 10.699, 3.017], [0.068, 8.944, 9.355], [8.488, 4.378, 1.157], [3.6, 3.482, 3.789], [4.973, 2.289, 1.905], [7.505, 6.484, 5.473], [3.239, 3.598, 6.953], [3.113, 10.035, 9.232], [10.728, 6.482, 9.01], [5.657, 1.617, 5.01], [6.047, 3.367, 7.477], [10.283, 6.187, 0.858], [0.511, 1.801, 6.689], [10.287, 7.925, 6.673]], "Si": [[2.335, 5.276, 0.838], [4.614, 6.119, 8.925]]}}, "structure_relaxed_by_dft": {"cubic_cell_side_angstrom": 10.898, "positions_angstrom": {"Al": [[3.33, 8.709, 8.122], [8.25, 0.774, 1.921], [10.113, 9.457, 5.826], [10.847, 1.814, 2.996], [6.178, 9.628, 7.916], [5.767, 9.644, 3.218], [8.688, 2.206, 9.957], [1.296, 0.624, 5.665], [3.08, 0.734, 9.845], [0.452, 7.838, 8.025], [10.253, 7.587, 10.404], [7.449, 6.973, 8.813], [8.347, 3.862, 2.977], [3.324, 5.169, 3.263], [4.136, 4.874, 6.147], [8.634, 6.086, 1.545], [9.875, 1.471, 7.441], [7.242, 8.384, 5.712], [5.767, 2.054, 8.588]], "Hf": [[9.998, 4.759, 8.164], [9.585, 6.702, 5.001], [5.665, 3.069, 3.658], [2.497, 3.411, 8.855], [6.341, 6.365, 3.652], [10.522, 3.666, 0.851], [7.327, 4.382, 6.457], [4.76, 0.11, 5.949], [0.786, 7.381, 2.093], [7.175, 8.895, 0.425]], "La": [[2.685, 8.17, 4.834], [3.534, 8.764, 0.439], [10.896, 10.885, 10.778], [3.086, 1.251, 2.571], [7.971, 0.916, 4.88], [5.771, 3.893, 0.379], [1.241, 3.831, 5.529]], "O": [[4.214, 2.096, 9.503], [5.587, 4.742, 5.102], [6.969, 2.345, 9.856], [0.855, 2.03, 1.502], [10.101, 5.116, 6.071], [8.346, 10.432, 0.62], [4.744, 6.023, 7.312], [6.723, 10.085, 6.027], [2.009, 8.005, 7.254], [9.637, 0.604, 3.092], [2.914, 0.537, 6.213], [8.825, 8.697, 4.87], [4.396, 6.59, 3.323], [8.111, 5.561, 7.995], [9.455, 0.035, 6.494], [5.71, 0.488, 7.859], [0.811, 9.894, 5.268], [1.655, 1.665, 9.431], [2.836, 5.607, 5.081], [6.169, 9.243, 9.677], [5.479, 9.182, 1.545], [6.422, 4.636, 2.571], [1.501, 4.219, 10.812], [8.443, 7.58, 10.186], [10.132, 3.438, 2.968], [1.226, 1.64, 4.182], [0.377, 7.18, 4.043], [3.853, 4.822, 9.568], [2.046, 6.828, 0.426], [7.195, 8.172, 7.536], [4.589, 9.135, 6.999], [7.789, 3.494, 4.701], [4.302, 10.234, 4.043], [1.66, 5.336, 2.398], [10.644, 8.652, 0.963], [9.75, 3.659, 9.841], [8.751, 5.755, 3.32], [2.802, 0.142, 0.603], [2.265, 8.597, 2.546], [3.828, 7.477, 9.28], [0.974, 4.223, 7.883], [3.806, 4.892, 1.362], [9.575, 0.985, 9.08], [8.892, 2.988, 7.277], [7.495, 2.272, 2.627], [9.309, 1.881, 0.694], [7.29, 7.195, 1.739], [6.183, 8.286, 4.254], [6.074, 6.183, 9.652], [7.122, 10.687, 3.015], [0.095, 8.929, 9.353], [8.474, 4.372, 1.157], [3.599, 3.473, 3.771], [4.967, 2.285, 1.89], [7.494, 6.473, 5.478], [3.232, 3.582, 6.942], [3.115, 10.025, 9.206], [10.715, 6.469, 9.009], [5.656, 1.62, 5.009], [6.028, 3.365, 7.465], [10.281, 6.162, 0.867], [0.495, 1.807, 6.671], [10.267, 7.904, 6.673]], "Si": [[2.338, 5.278, 0.824], [4.613, 6.108, 8.914]]}}, "run_times": ["melt and quench on the learned potential PET-MAD-S 1.6 (with VASP's single points, to correct its pressure), 6 runs (98 to 103 atoms): 7,025 to 8,636 s each on 4 vCPUs (AMD EPYC).", "r²SCAN+rVV10 relaxation in VASP, 6 runs (98 to 103 atoms): 303 to 943 s each on 16 vCPUs (AMD EPYC, Intel Xeon).", "r²SCAN response to a field in VASP, 4 runs (98 to 101 atoms): 1,638 to 3,107 s each on 16 vCPUs (AMD EPYC).", "r²SCAN+rVV10 force constants in VASP, 4 runs (98 to 101 atoms): 673 to 964 s each on 16 vCPUs (AMD EPYC).", "r²SCAN+rVV10 elastic constants in VASP, 6 runs (98 to 103 atoms): 1,077 to 3,898 s each on 16 vCPUs (AMD EPYC, Intel Xeon).", "HSE06 levels in VASP, 4 runs (98 to 101 atoms): 144 to 383 s each on 16 vCPUs (AMD EPYC, Intel Xeon).", "r²SCAN optical spectrum in VASP, 4 runs (98 to 101 atoms): 629 to 1,798 s each on 16 vCPUs (AMD EPYC, Intel Xeon)."]}